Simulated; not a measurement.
{"formula": "MnTe2", "space_group": "Pa-3", "property": "relaxed structure and formation energy", "method": {"name": "r²SCAN+rVV10", "program": "dft", "known_error": "On compounds with a large volume per atom in our tests, it missed measured formation enthalpies by 0.06 eV per atom and volumes by 1.7% on average. Its competing phases and elements may have used any of our builds. Put on one zero, their energies agreed within 0.13 meV per atom in nine of ten, but about one magnetic run in fifty ended in another state."}, "notes": ["The values with spin–orbit coupling rest on a further run, with no atom moved and the spins started along c. All the others leave it out.", "The hull is built from a list of measured and predicted phases of these elements, in the same method. Most of those were relaxed by a learned potential and then loosely by DFT, which in a few left the potential's cell as it was.", "In our tests the cohesive energies of 22 transition metals missed by 0.4 eV per atom on average, and a compound carries its elements' errors in proportion.", "The formation energy is relative to antiferromagnetic δ-Mn (lower in r²SCAN+rVV10 than its usual form) and trigonal Te.", "r²SCAN+rVV10 can give a metal moments that are too large, or that the real one lacks, and can choose the wrong order.", "r²SCAN's large moments on Mn made several metals' volumes over 5% too large in our tests."], "caution": "Some of these results are doubtful; see the notes after them.", "structure": {"cell": {"a": 6.898}, "sites": [["Mn", "4a", 0, 0, 0], ["Te", "8c", 0.3837, 0.3837, 0.3837]], "relaxed_in": "r²SCAN+rVV10", "before_relaxation": {"source": "a measured one from the Crystallography Open Database", "space_group": "Pa-3", "cell": {"a": 6.943}, "sites": [["Mn", "4a", 0, 0, 0], ["Te", "8c", 0.386, 0.386, 0.386]]}}, "values": {"formation_energy_eV_per_atom": -0.405, "energy_above_hull_meV_per_atom": 0, "cohesive_energy_eV_per_atom": 3.23, "band_gap_eV": 0.0, "states_at_fermi_level_per_eV_per_atom": 0.05, "unenhanced_sommerfeld_coefficient_mJ_per_K2_per_mol_of_atoms": 0.12, "density_g_per_cm3": 6.28, "volume_Å3_per_atom": 27.35, "magnetic_order": "antiferromagnetic", "kind_of_order_is_decided_in_this_method": true, "net_moment_μB_per_formula_unit": 0.0, "formation_energy_with_spin_orbit_eV_per_atom": -0.399, "band_gap_with_spin_orbit_eV": 0.0, "states_at_fermi_level_with_spin_orbit_per_eV_per_atom": 0.04, "dimensions_of_bonding": 3, "is_polar": false, "nearest_neighbours_Å": {"Te–Te": 2.78, "Mn–Te": 2.88}, "neighbours": {"Mn": "6 Te at 2.88 Å [MnTe₆ octahedron, angles 86 to 94°]", "Te": "1 Te at 2.78 Å and 3 Mn at 2.88 Å"}, "lowest_mixture_of_other_formulas": [{"formula": "Mn5Te8", "space_group": "C2/m", "share_of_atoms": 0.867, "formation_energy_eV_per_atom": -0.448, "structure_is_by_analogy": true}, {"formula": "Te", "share_of_atoms": 0.133}], "energy_above_that_mixture_meV_per_atom": -17}, "measured": ["Measured at an unlisted temperature: a = 6.943 Å (Elliott, Journal of the American Chemical Society, 1937; COD 1011352). Cells that old were often given in kX units, and so may be 0.2% too short. The relaxed volume is 1.9% smaller. In the measured cell, the relaxed fractional coordinates put every atom within 0.03 Å of its measured place.", "The measured enthalpy of formation is −0.431 eV per atom, at 298 K, from electromotive forces at 300–450 K, taken here to be of the form with space group Pa-3 (Orujlu et al., Condensed Matter and Interphases, 2021).", "The measured magnetic order is antiferromagnetic, in a noncoplanar pattern, by neutron diffraction, on a single crystal, at low temperature (quoted by Liu et al., Nano Convergence, 2026).", "The measured ordered moment of its Mn atoms is 4.28 μB, at 4 K (Burlet et al., Physical Review B, 1997).", "The measured Néel temperature is about 87 K, from the magnetisation's temperature dependence, on a single crystal (Zhu et al., arXiv:2303.04549, 2023).", "The measured standard entropy is 48.34 J/(K·mol of atoms), at 298.15 K, by adiabatic calorimetry (Westrum and Grønvold, The Journal of Chemical Physics, 1970).", "A measured enthalpy of formation is usually for about 298 K, and from the elements in their standard states. It includes zero-point motion and the heat that the compound and its elements take up from 0 K, which a calculated formation energy leaves out.", "A real order can be non-collinear, or repeat over a longer distance than any of the few arrangements that are calculated.", "An ordered moment that is measured by neutrons includes the orbital part, and in an antiferromagnet is lowered by zero-point fluctuations of the spins, while a calculated one is the spin within a sphere.", "Measured: density 6.15 g/cm³ (from lattice constant).", "Measured: formation enthalpy -124.7 kJ/mol (powder, 298 K, EMF with liquid electrolyte).", "Measured: formation enthalpy -30 kcal/mol (298 K).", "Measured: formation enthalpy -123.4 kJ/mol (cubic, 298 K).", "Measured: volume 27.89 Å³/atom (diffraction)."], "notes_on_the_results": {"notes": ["DFT reaches this structure both by itself and after a learned potential has taken the relaxation's first steps. No distortion of lower symmetry was looked for, except any that an order of spins or orbitals brings, so the crystal may be unstable against one.", "The states at the Fermi level are averaged over about 0.1 eV. Its bands overlap so little that this average may be what gives it most of them, so they and the Sommerfeld coefficient are only rough.", "Through its 6 Te, Mn shares corners with 12 Mn (Mn–Te–Mn 116°).", "Another structure of this formula, one built by analogy with a form of VTe₂, in space group P-3m1, lies 5 meV per atom below the crystal, which counts as a tie, and its volume is about 4% smaller.", "In its magnetic order, a distortion strains the crystal by up to 0.3%, which is averaged out in the structure that is given. Before that averaging, Mn has 6 Te (2 at 2.86 and 4 at 2.89 Å).", "It has no gap, as the valence and conduction bands overlap, by at least 0.17 eV.", "With spin–orbit coupling it has no gap, as the valence and conduction bands overlap by at least 0.12 eV. Without it there is none, as they overlap by at least 0.17 eV. The two overlaps come from different k-points, so a change in them needn't all be the coupling's.", "Its bands, in r²SCAN+rVV10, touch or overlap only slightly, and that functional can close a real gap."]}, "run_times": {"relaxation_and_ground_state": ["r²SCAN+rVV10 single point, 3 runs (12 atoms, spin-polarised): from 12 s (54 k-points) to 12 s (128 k-points, light settings) on 4 vCPUs (AMD EPYC), summing to 36 s.", "r²SCAN+rVV10 single point, 10 runs (spin-polarised): from 7 s (12 atoms, 128 k-points, light settings) to 29 s (24 atoms, 64 k-points, light settings) on 16 vCPUs (AMD EPYC), summing to 2.9 min.", "r²SCAN+rVV10 relaxation, 4 runs (12 atoms, spin-polarised): from 7 s (108 k-points, 4 steps) to 30 s (108 k-points, 6 steps) on 16 vCPUs (AMD EPYC), summing to 73 s.", "r²SCAN+rVV10 single point with band energies, 2 runs (12 atoms, 250 k-points, spin-polarised): 23 s (bands at 25 k-points) and 52 s (bands at 226 k-points) on 16 vCPUs (AMD EPYC).", "r²SCAN+rVV10 single point with density of states (12 atoms, 54 k-points, 432-point k-mesh for the density of states, spin-polarised): 21 s on 16 vCPUs (AMD EPYC).", "r²SCAN+rVV10+SOC single point with density of states (12 atoms, 54 k-points, 432-point k-mesh for the density of states): 4.2 min on 16 vCPUs (AMD EPYC).", "r²SCAN+rVV10+SOC single point with band energies (12 atoms, 54 k-points, bands at 14 k-points): 1.9 min on 16 vCPUs (AMD EPYC).", "Together these used 3.2 vCPU-hours."]}}